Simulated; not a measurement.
{"material": "P4mm BaTiO₃(100), distorted by relaxation, on P6₃/mmc Ti(10-11)", "what": "A dielectric film's permittivity, and the inverse capacitance of its ideal interface, calculated in r²SCAN+rVV10", "check_against_measurements": "The interface capacitance from this method failed its check against measurements, so it is only an ideal, abrupt interface's and shouldn't be taken for a real device's. On six measured capacitors it did worse than guessing, being about 60 m²/F too low for two of amorphous Al₂O₃, for which sapphire stood in, and from 7 too low to 9 too high for the others. The permittivities were far better than guessing, but also missed the bars that were set beforehand: the static one through a few crystals with soft modes, and the electronic one narrowly.", "cell": {"method": "Both lattices are from r²SCAN+rVV10 in VASP, and the electrode is strained to fit the film. This is the pair's smallest fit, whose faces needn't be those that would grow. The learned potential PET-MAD, with D3's dispersion, relaxed 32 placings and chose the endings and how the two lie. r²SCAN+rVV10 in our DFT code then relaxed the stack to 0.01 eV/Å, within any symmetry that it nearly had, and with the electrode's last 3 Å held where that potential left it. The DFT runs have no spin. It wasn't searched for unstable modes, and nothing tests whether the two would react.", "film": {"bulk_lattice_lengths_A": [3.976, 3.976, 4.038], "atoms": 90, "thickness_between_outer_atoms_A": 22.6, "plane_at_the_interface_before_relaxing": "3 Ti and 6 O"}, "electrode": {"bulk_lattice_lengths_A": [2.93, 2.93, 4.638], "atoms": 30, "thickness_between_outer_atoms_A": 9.1, "plane_at_the_interface_before_relaxing": "6 Ti", "strain_in_the_plane": "+4.0% and −0.4%"}, "shortest_distance_across": "2.00 Å, from the electrode's Ti to the film's O"}, "warnings": ["Some of these results are doubtful; see the notes after them."], "definitions": "The permittivity is along the film's normal. For a film of thickness t, 1/C per area is t/(ε ε₀) plus this one interface's inverse capacitance, and a capacitor's other interface adds its own. t counts from where the film would begin if all its atoms had the density of its middle, and each Å by which that plane is moved into the film adds 11.29/ε m²/F. A negative value only means that the film acts thinner than t. The added oxide thickness is the same quantity in Å of SiO₂. The electrode's imperfect screening is included. A small part of that, the Fermi level's rise within its bands, was worked out from its levels outside the program. Here t counts from 0.52 Å above the electrode's highest atom. Our DFT code's own output counts t from the input's dielectric_boundary, midway between the two sides, and lacks that small part, so it prints another value.", "with_relaxed_ions": {"method": "r²SCAN+rVV10, with electrons drawn in by a charged sheet over the film. The ions relax in its field, at 0 K, with the film free along its normal and in shear but clamped in its plane. Constant forces cancel those that the first relaxation left.", "program": "our DFT code", "no_value": "The gate changed the filling of the film's own levels by more than our limit, which is 2% of the added carriers. That says nothing of a real stack's leakage, since this functional's gaps are too narrow and the levels may belong to the film's cut faces."}, "with_frozen_ions": {"method": "r²SCAN+rVV10, on 5×3 k-points with 0.15 eV of Gaussian smearing. A charged sheet over the film draws in 3×10¹² electrons per cm², and the values come from a straight line through the potential's change in the film. The ions are frozen.", "program": "Our DFT code (PAW, 500 eV)", "known_error": "The permittivity was 5% too high on average, against 36 measured crystals. This inverse capacitance wasn't compared with measurements. A k-mesh twice as fine moved it by up to 0.3 m²/F on ten electrodes. VASP repeated it within 0.5 on five of the six stacks that had a value in both codes.", "warnings": ["Some of these results are doubtful; see the notes after them."], "why_null": "The field in the film is too small, or of the wrong sign, to give a permittivity.", "errors_from_the_lines_bend_and_any_leak_alone": {"permittivity": 2000.0, "inverse_capacitance_m2_per_F": 0.4}, "electronic_permittivity": null, "inverse_interface_capacitance_m2_per_F": null, "added_oxide_thickness_A": null, "notes_on_the_results": {"warnings": ["The gate stack's results may be far off because 0.2% of the carriers leaked into the film. Try fewer carriers or a smaller smearing width. If the film atoms closest to the channel are conducting, move dielectric_boundary past them.", "The gate stack's results may be inaccurate because the permittivity varies by 236.9% near the middle of the film. Use a thicker film of one material.", "The film's permittivity is -761, but a stable dielectric's is at least 1. Check that the film's structure is stable, and that none of its atoms are conducting."]}}, "bulk_crystal": {"method": "The dielectric response of the film's bulk crystal in r²SCAN+rVV10, along the film's normal, at 0 K and in a fixed cell", "program": "our DFT code", "known_error": "Against measurements, the electronic value was 5% too high on average (41 crystals). The static one was a median of 5% off (43), but up to 60% too high where a mode is soft, and over three times too high in rutile.", "why_null": "The crystal has an unstable mode at 0 K, and so no static permittivity.", "pressure_at_this_lattice_GPa": 0.0, "static_permittivity": null, "electronic_permittivity": 5.81}, "structure": {"about": "As relaxed above. The first 90 atoms are the film's.", "cell_in_the_plane_A": [[3.976, 4.038], [-7.952, 4.038]], "symbols": "Ba O Ti O O Ba O Ti O O Ba O Ti O O Ba O Ti O O Ba O Ti O O Ba O Ti O O Ba O Ti O O Ba O Ti O O Ba O Ti O O Ba O Ti O O Ba O Ti O O Ba O Ti O O Ba O Ti O O Ba O Ti O O Ba O Ti O O Ba O Ti O O Ba O Ti O O Ba O Ti O O Ti Ti Ti Ti Ti Ti Ti Ti Ti Ti Ti Ti Ti Ti Ti Ti Ti Ti Ti Ti Ti Ti Ti Ti Ti Ti Ti Ti Ti Ti", "positions_A": "-3.95 4.07 38.76; -1.96 6.08 38.80; -1.96 6.10 36.94; -5.94 4.06 36.88; -3.95 6.09 36.87; -3.95 4.08 34.85; -1.96 6.07 34.81; -1.96 6.16 32.92; -5.94 4.00 32.84; -3.95 6.06 32.84; -3.95 4.08 30.88; -1.96 6.05 30.81; -1.96 6.15 28.93; -5.94 3.98 28.84; -3.95 6.04 28.83; -3.95 4.07 26.88; -1.96 6.04 26.80; -1.96 6.13 24.94; -5.94 3.97 24.83; -3.95 6.03 24.82; -3.95 4.05 22.88; -1.96 6.03 22.77; -1.95 6.08 20.92; -5.93 3.99 20.79; -3.94 6.04 20.76; -3.93 4.07 18.90; -1.90 5.98 18.73; -2.01 6.27 16.86; -5.84 4.11 16.66; -3.96 6.21 16.76; 0.02 0.03 38.76; -5.94 6.08 38.80; 2.01 2.06 36.94; 2.01 4.06 36.88; 0.02 2.05 36.87; 0.02 0.05 34.85; -5.94 6.07 34.81; 2.01 2.12 32.92; 2.01 4.00 32.84; 0.02 2.02 32.84; 0.02 0.05 30.88; -5.94 6.05 30.81; 2.01 2.11 28.93; 2.01 3.98 28.84; 0.02 2.00 28.83; 0.02 0.03 26.88; -5.94 6.04 26.80; 2.01 2.09 24.93; 2.01 3.97 24.83; 0.02 1.99 24.82; 0.02 0.00 22.88; -5.94 6.03 22.77; 2.00 2.03 20.90; 2.01 4.00 20.79; 0.01 2.00 20.79; -3.97 8.05 18.94; -5.99 6.00 18.78; -5.93 6.05 16.89; 1.98 4.02 16.77; -0.01 2.13 16.46; 0.02 4.07 38.76; -1.96 2.04 38.80; -1.96 2.06 36.94; -1.96 4.06 36.88; 0.02 6.09 36.87; 0.02 4.08 34.85; -1.96 2.03 34.81; -1.96 2.12 32.92; -1.96 4.00 32.84; 0.02 6.06 32.84; 0.02 4.08 30.88; -1.96 2.01 30.81; -1.96 2.11 28.93; -1.96 3.98 28.84; 0.02 6.04 28.83; 0.03 4.07 26.88; -1.96 2.00 26.80; -1.97 2.09 24.94; -1.96 3.97 24.83; 0.03 6.03 24.82; 0.03 4.04 22.89; -1.97 1.99 22.79; -1.97 2.05 20.95; -1.96 3.99 20.81; 0.03 6.04 20.79; 0.04 4.04 18.93; -1.98 2.03 18.70; -1.85 1.91 16.86; -2.71 3.46 16.24; -0.42 5.25 16.18; 0.84 1.02 6.00; 2.30 3.57 6.41; 0.06 2.72 7.99; -2.42 1.25 8.44; 2.01 3.20 10.24; -0.49 1.66 10.63; 1.32 5.05 12.53; 1.76 2.27 12.92; -0.51 1.27 14.50; 0.80 3.81 15.12; -1.81 2.36 6.00; -0.36 4.92 6.41; -2.59 4.07 7.99; -5.07 2.60 8.44; -0.56 4.53 10.23; -3.08 3.03 10.60; -1.43 6.20 12.37; -0.95 3.37 12.79; -3.63 2.52 14.71; -1.88 4.67 14.80; -4.46 3.71 6.00; -3.01 6.26 6.41; -5.24 5.41 7.99; -7.72 3.94 8.44; -3.28 5.91 10.22; -5.70 4.38 10.59; -3.74 7.77 12.39; -3.80 4.57 12.72; -5.89 4.14 14.60; -3.98 6.34 14.77"}, "notes_on_the_results": {"warnings": ["In the film's middle, bonds have changed by 0.06 Å rms and the spacing by +0.8%. So it is no longer quite the named crystal.", "At the interface, 2 O of the film's atoms lost at least half of their bonds within it."]}, "run_times": ["structure search with the learned potential PET-MAD and D3 (120 atoms): 479 s on 16 vCPUs (AMD EPYC).", "r²SCAN+rVV10 relaxation of the stack in our DFT code (120 atoms): 866 s on 16 vCPUs (AMD EPYC).", "r²SCAN+rVV10 gating of the stack with frozen ions in our DFT code (120 atoms): 1,322 s on 16 vCPUs (AMD EPYC).", "r²SCAN+rVV10 gating of the stack with relaxed ions in our DFT code (120 atoms): 4,819 s on 32 vCPUs (AMD EPYC).", "r²SCAN+rVV10 dielectric response of the bulk crystal in our DFT code (5 atoms): 34 s on 16 vCPUs (AMD EPYC)."]}